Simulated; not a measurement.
{"formula": "NaCuCl2", "space_group": "Pnma", "property": "orbital make-up of the electronic states", "method": {"name": "r²SCAN, with Löwdin's projections of the states", "program": "our DFT code", "known_error": "In our tests on 61 crystals, our DFT code and VASP agreed within 0.05 eV on a centre and 1 point on a share nine times in ten, but another choice of orbitals often changes a share by 10 to 60% of itself, and typically moves a centre by 0.1 eV, or by 0.3 for an early metal's d and 0.7 for a metal's p."}, "notes": ["Our DFT code projects the states on free atoms' orbitals, made orthogonal by Löwdin's method, and our own script averages over energy, so counts and shares are approximate.", "A shell's centre is the mean energy of the middle 80% of its filled states, over all its element's atoms, and its marks are the means around their 10% and 90% points. Its count includes its share of the bonds, so a formally empty shell has one too.", "Energies are from the valence-band top, and states are counted down to −12 eV, or −17 for Cl 3p. A shell may have gaps between its marks, so its centre is a mean and needn't be a level. Weight in a distant band can pull a mark far out, and the centre too.", "The shares of the highest filled and the lowest empty state are means over any states that are degenerate with them. Those within 0.3 eV can differ, since a flatter band nearby can outweigh that state.", "The remaining notes are on the crystal's structure and ground state.", "r²SCAN binds monovalent Cu in halides too weakly against divalent Cu and the metal, by 0.3 to 0.5 eV for each Cu atom in our tests against measurement. So it makes the real CuCl, CuBr and CuI unstable, and halides with less Cu too stable.", "r²SCAN puts Cu's and Ag's filled d levels too high, so such a compound's gap is typically 1 to 2 eV too narrow, and can close."], "caution": "Some of these results are doubtful; see the notes after them.", "structure": {"cell": {"a": 14.01, "b": 4.017, "c": 6.471}, "sites": [["Na", "4c", 0.132, 0.25, 0.0181], ["Cu", "4c", 0.3879, 0.25, 0.0189], ["Cl", "4c", 0.2916, 0.25, 0.2723], ["Cl", "4c", 0.4654, 0.25, 0.737]], "relaxed_in": "r²SCAN", "starting_structure": "a calculated one from the Alexandria database"}, "values": {"filled_shells": {"Cu 3d": {"electrons_per_atom": 9.8, "centre_eV": -0.58, "lower_mark_eV": -2.2, "upper_mark_eV": -0.3}, "Cl 3p": {"electrons_per_atom": 5.7, "centre_eV": -3.59, "lower_mark_eV": -4.8, "upper_mark_eV": -2.0}}, "shares_within_0.3_eV_of_the_valence_band_top_percent": {"Cu 3d": 74, "Cl 3p": 15, "the rest": 11}, "shares_within_0.3_eV_of_the_conduction_band_bottom_percent": {"Cu 3d": 13, "Cl 3p": 11, "the rest": 77}, "shares_of_the_highest_filled_state_percent": {"Cu 3d": 71, "Cl 3p": 17, "the rest": 12}, "shares_of_the_lowest_empty_state_percent": {"Cu 3d": 14, "Cl 3p": 9, "the rest": 77}}, "ground_state": {"method": "r²SCAN", "program": "our DFT code", "energy_above_hull_meV_per_atom": 51, "magnetic_order": "none"}, "notes_on_the_results": {"notes": ["The rest of the states lies in shells that aren't named, such as most elements' outer s, or in no orbital, as between the atoms. At the conduction-band bottom it is so large that the named shells are a poor description. Most metals' empty p shells aren't projected on, so their neighbours' counts and shares take in part of that weight.", "The remaining notes are on the crystal's structure and ground state.", "The crystal's relaxation moved far from the starting structure."]}, "run_times": {"this_property": ["Our DFT code, r²SCAN single point with density of states (16 atoms, 72 k-points, 504-point k-mesh for the density of states): 39 s on 16 vCPUs (Intel Xeon)."]}}